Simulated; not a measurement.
{"material": "amorphous Sn₃₉Zn₃₀In₁₆Ge₁₅ oxide", "family": "amorphous oxide semiconductors", "design": {"base": "Sn", "second": "Zn", "second_percent": 30, "third": "Ge", "third_percent": 15, "fourth": "In", "fourth_percent": 16}, "nominal_atomic_percent": {"Ge": 5.73, "In": 6.11, "O": 61.83, "Sn": 14.89, "Zn": 11.45}, "method": "One cell of this glass, which learned potentials quenched from the melt and DFT then relaxed. One cell's values scatter about the glass's. Springs kept the hot anions from pairing. So fast a quench leaves more disorder than a real glass has, and the composition may really crystallise or unmix. VASP then calculated the cells in r²SCAN+rVV10 at one k-point, without spin. A cell counts as relaxed if no force is over 0.15 eV/Å. A learned potential proposes how the ions follow a strain or a field, and directions in which it slides are pinned. That can leave one cell's modulus a fifth too high. The moduli are Voigt's averages, an upper bound. Neighbours are counted within 1.32 times the cation's usual distance to its three nearest anions, and their means are over the cations. The mean bond length averages each kind of bond's median. The formation energy is from the elements' crystals and molecules, whose runs had their own cutoff and k-meshes, with no correction. The electrons' responses are plain r²SCAN's. ε∞ is from our DFT code, by perturbation theory on a 3×3×3 mesh, with the cells as VASP had relaxed them. The ions' part of κ is VASP's, with Born charges from a finite field at one k-point. The spectrum is VASP's, of independent electrons on a 3×3×3 mesh, with the empty bands raised by HSE06's shift. Tauc's line is fitted where α is 30,000 to 200,000 per cm, and no gap is given where it ends well below the cells' lowest transitions. The index is at 633 nm, from our DFT code's ε∞, with that spectrum's dispersion.", "check_against_measurements": {"summary": "Against measurements on dense films and bulk glasses of oxides and oxynitrides, this method's mean error, and its root-mean-square error in a change, were: density 1% low and 5% (45 cases); Young's modulus 18% low and 21% (29 cases); index 1% high and 3% (34 cases); dielectric constant κ 3% low and 37% (76 cases); Tauc gap 13% low and 23% (31 cases, and 1 with no value). Over amorphous materials of all sorts, they were 1% high and 2% for 50 bond lengths, and 1% high and 13% for 53 coordination numbers. No formation energy or thermal conductivity was compared. Those cases had ε∞ from VASP's finite field at one k-point, so the index and κ with our DFT code's ε∞ haven't been compared with measurements.", "properties": {"density": {"bar": "met", "least_change_taken_as_resolved": "12%"}, "Young's modulus": {"bar": "missed, with an error in a change of 21% (23% among films), against a bar of 11% and 64% for predicting no change", "least_change_taken_as_resolved": "26%"}, "refractive index": {"bar": "missed, with an error in a change of 4.1% among films, against a bar of 3.5% and 19% for predicting no change", "least_change_taken_as_resolved": "7%"}, "dielectric constant κ": {"bar": "missed, with an error in a change of 37% (45% among films), against a bar of 15% and 90% for predicting no change", "least_change_taken_as_resolved": "57%"}, "mean bond length": {"bar": "missed, with an error in a change of 2.7% among films, against a bar of 2% and 22% for predicting no change", "least_change_taken_as_resolved": "4%"}, "mean coordination number": {"bar": "missed, with an error in a change of 13% (15% among films), against a bar of 10% and 69% for predicting no change", "least_change_taken_as_resolved": "17%"}}}, "atoms_in_the_cell": {"Ge": 6, "In": 6, "O": 62, "Sn": 15, "Zn": 11}, "density_g_per_cm3": 5.937, "youngs_modulus_gpa": 98.418, "mean_coordination": 5.184, "mean_bond_length_angstrom": 2.02, "formation_energy_ev_per_atom": -1.716, "static_dielectric_constant": 12.84, "refractive_index": 2.049, "bulk_modulus_gpa": 81.36, "shear_modulus_gpa": 37.9, "electronic_dielectric_constant": 4.007, "hse06_gap_between_levels_at_gamma_ev": 2.592, "failures": [], "structure_from_the_learned_potential": {"cubic_cell_side_angstrom": 10.948, "positions_angstrom": {"Ge": [[3.238, 7.777, 3.189], [1.917, 5.541, 9.021], [8.262, 7.608, 5.67], [2.359, 0.948, 9.496], [7.241, 5.003, 6.973], [1.615, 5.452, 1.481]], "In": [[5.264, 9.028, 5.466], [10.705, 8.113, 3.418], [0.438, 8.971, 8.742], [7.238, 3.8, 10.523], [10.194, 4.994, 5.332], [7.454, 3.466, 3.577]], "O": [[9.751, 7.074, 4.961], [6.739, 6.336, 8.188], [1.609, 7.153, 8.423], [0.465, 6.164, 2.746], [1.154, 5.722, 6.019], [3.436, 4.97, 4.15], [1.814, 8.054, 4.244], [2.989, 1.378, 0.172], [8.753, 5.462, 10.011], [0.206, 1.527, 2.315], [0.921, 0.762, 5.748], [3.83, 10.56, 6.134], [4.291, 8.124, 9.315], [5.437, 4.72, 6.683], [10.031, 7.982, 9.891], [0.542, 8.84, 6.658], [7.804, 4.672, 1.427], [5.276, 10.336, 0.418], [3.623, 9.409, 2.684], [5.508, 2.449, 3.915], [0.118, 4.942, 0.559], [9.342, 10.813, 0.196], [0.718, 4.386, 8.556], [5.735, 10.714, 4.16], [7.78, 0.812, 8.671], [10.152, 10.553, 8.155], [2.196, 10.184, 8.879], [5.961, 9.39, 7.412], [9.979, 9.928, 4.197], [9.909, 2.406, 7.703], [5.681, 5.92, 10.846], [8.281, 1.57, 3.213], [5.718, 1.829, 6.8], [7.893, 3.62, 5.765], [7.554, 10.093, 2.22], [3.446, 5.082, 8.233], [0.691, 1.329, 10.11], [5.871, 4.854, 3.245], [4.775, 3.235, 1.126], [6.892, 1.857, 0.339], [0.559, 3.301, 5.22], [3.383, 2.816, 6.02], [9.16, 5.445, 7.267], [7.163, 6.241, 5.576], [8.309, 0.35, 6.001], [9.265, 2.829, 10.319], [2.447, 2.243, 8.29], [7.366, 8.827, 4.801], [5.105, 3.193, 9.576], [7.525, 3.695, 8.306], [9.271, 4.587, 3.527], [4.309, 0.603, 9.074], [7.441, 8.438, 10.136], [4.625, 7.453, 4.254], [8.6, 8.309, 7.266], [9.313, 7.579, 1.861], [3.023, 1.737, 3.66], [3.755, 7.938, 6.799], [2.947, 6.687, 1.851], [2.487, 5.426, 10.692], [5.835, 7.882, 1.722], [2.178, 3.824, 1.957]], "Sn": [[9.743, 4.13, 8.848], [5.548, 9.815, 2.305], [5.018, 1.423, 10.854], [1.864, 7.512, 6.269], [8.09, 10.697, 4.081], [7.771, 2.022, 7.055], [4.057, 3.511, 2.942], [1.013, 1.691, 4.028], [5.614, 7.984, 10.712], [9.684, 0.989, 9.527], [4.349, 3.175, 7.715], [4.477, 1.276, 5.166], [9.609, 5.546, 1.765], [8.456, 7.136, 8.952], [4.101, 9.799, 8.085]], "Zn": [[1.286, 2.215, 0.934], [0.888, 2.254, 7.051], [6.29, 5.957, 1.8], [7.754, 10.079, 7.713], [2.262, 4.292, 5.424], [10.498, 10.428, 6.128], [4.24, 4.6, 10.77], [4.779, 6.577, 7.963], [8.265, 0.928, 1.363], [8.96, 8.95, 0.482], [5.157, 5.63, 4.884]]}}, "structure_relaxed_by_dft": {"cubic_cell_side_angstrom": 10.889, "positions_angstrom": {"Ge": [[3.23, 7.728, 3.153], [1.897, 5.501, 8.927], [8.25, 7.579, 5.648], [2.349, 0.958, 9.451], [7.214, 4.982, 6.957], [1.623, 5.426, 1.422]], "In": [[5.254, 8.973, 5.445], [10.623, 8.068, 3.356], [0.423, 8.921, 8.718], [7.142, 3.767, 10.488], [10.097, 4.935, 5.332], [7.427, 3.466, 3.541]], "O": [[9.741, 7.035, 4.945], [6.696, 6.306, 8.169], [1.583, 7.12, 8.37], [0.466, 6.197, 2.605], [1.119, 5.678, 6.008], [3.391, 4.979, 4.112], [1.795, 7.993, 4.198], [2.979, 1.372, 0.189], [8.707, 5.44, 10.04], [0.192, 1.522, 2.27], [0.927, 0.745, 5.723], [3.809, 10.5, 6.101], [4.222, 8.078, 9.274], [5.428, 4.675, 6.64], [9.993, 7.912, 9.888], [0.537, 8.826, 6.631], [7.728, 4.596, 1.445], [5.238, 10.249, 0.394], [3.593, 9.375, 2.648], [5.5, 2.422, 3.866], [0.124, 4.784, 0.541], [9.34, 10.743, 0.222], [0.707, 4.323, 8.493], [5.72, 10.663, 4.139], [7.708, 0.822, 8.662], [10.061, 10.482, 8.14], [2.167, 10.135, 8.851], [5.929, 9.324, 7.394], [9.949, 9.889, 4.133], [9.845, 2.392, 7.687], [5.662, 5.903, 10.784], [8.288, 1.583, 3.237], [5.71, 1.814, 6.738], [7.916, 3.621, 5.744], [7.525, 10.055, 2.192], [3.425, 5.044, 8.148], [0.683, 1.38, 10.037], [5.834, 4.843, 3.253], [4.772, 3.232, 1.109], [6.861, 1.811, 0.374], [0.531, 3.267, 5.173], [3.375, 2.803, 5.958], [9.123, 5.448, 7.303], [7.146, 6.214, 5.558], [8.305, 0.336, 5.982], [9.189, 2.803, 10.324], [2.456, 2.248, 8.237], [7.347, 8.792, 4.777], [5.088, 3.173, 9.521], [7.491, 3.674, 8.289], [9.244, 4.584, 3.488], [4.302, 0.599, 9.012], [7.39, 8.436, 10.041], [4.635, 7.425, 4.209], [8.577, 8.265, 7.252], [9.16, 7.499, 1.854], [3.005, 1.709, 3.618], [3.721, 7.883, 6.742], [2.982, 6.646, 1.799], [2.466, 5.409, 10.6], [5.83, 7.853, 1.715], [2.191, 3.811, 1.935]], "Sn": [[9.688, 4.101, 8.868], [5.523, 9.767, 2.292], [4.997, 1.403, 10.79], [1.822, 7.475, 6.212], [8.061, 10.647, 4.057], [7.75, 2.004, 7.025], [4.047, 3.51, 2.925], [0.992, 1.648, 3.991], [5.573, 7.968, 10.648], [9.621, 0.984, 9.499], [4.339, 3.15, 7.656], [4.453, 1.261, 5.115], [9.539, 5.49, 1.688], [8.426, 7.087, 8.926], [4.057, 9.738, 8.038]], "Zn": [[1.249, 2.29, 0.895], [0.879, 2.256, 7.016], [6.257, 5.945, 1.809], [7.712, 10.003, 7.761], [2.228, 4.269, 5.38], [10.405, 10.392, 6.109], [4.213, 4.592, 10.701], [4.743, 6.549, 7.929], [8.298, 0.964, 1.381], [8.861, 8.907, 0.516], [5.119, 5.612, 4.881]]}}, "run_times": ["r²SCAN response to a field in our DFT code, 4 runs (99 to 102 atoms): 27 to 35 s each on one H100."]}